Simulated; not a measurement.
{"formula": "NbWSeS3", "space_group": "Pm", "property": "Bader charges", "method": {"name": "r²SCAN+rVV10, with Bader's analysis of the density", "program": "our DFT code", "known_error": "In our tests on over 100 crystals, our DFT code's and VASP's mean charges of an element differed by 0.01 e in the median, and by about 0.3 e at most, in perchlorates, where our DFT code's match a calculation with all the electrons."}, "notes": ["A Bader charge is not an oxidation state: in a salt it's usually smaller, and in an alloy it also counts how the atoms share the space.", "Our own script averages the atoms' charges, and gives any maximum of the density on a bond between two like atoms of a non-metal or metalloid to those atoms.", "Electrons between the atoms, as in an electride, count as an atom's unless the density has a maximum there.", "The values leave out spin–orbit coupling."], "values": {"mean_charges_e": {"Nb": 1.69, "W": 1.37, "Se": -0.59, "S": -0.82}, "mean_basin_volumes_Å3": {"Nb": 12.3, "W": 13.7, "Se": 24.0, "S": 22.2}}, "structure": {"cell": {"a": 5.713, "b": 3.295, "c": 6.476, "beta": 107.09}, "sites": [["Nb", "1a", 0, 0, 0], ["W", "1b", 0.4811, 0.5, 0.0006], ["Se", "1a", 0.7424, 0, 0.271], ["S", "1a", 0.5718, 0, 0.7607], ["S", "1b", 0.0772, 0.5, 0.747], ["S", "1b", 0.2454, 0.5, 0.2525]], "relaxed_in": "r²SCAN+rVV10", "starting_structure": "a calculated one, made by putting other elements into a structure from the Materials Project or the Crystallography Open Database and relaxing it with the learned potential PET-OMat"}, "ground_state": {"method": "r²SCAN+rVV10", "program": "our DFT code", "energy_above_hull_meV_per_atom": 27, "magnetic_order": "none"}, "run_times": {"this_property": ["Our DFT code, r²SCAN+rVV10 single point with Bader charges (6 atoms, 756 k-points): 14 s on 16 vCPUs (AMD EPYC)."]}}